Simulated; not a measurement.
{"material": "amorphous Lu₀.₆La₀.₄O₁.₅ on 4H-SiC", "family": "amorphous insulators on GaN and silicon carbide", "design": {"channel": "4H-SiC", "host": "Lu", "guest": "La", "share": 0.4, "nitrogen": 0}, "what": "one cell of amorphous Lu₀.₆La₀.₄O₁.₅", "formula": "La15Lu23O57", "method": "Quenched from the melt with the learned potential PET-MAD, which also gave the vibrations, and relaxed with its cell in r²SCAN (our DFT code). The gap with vibrations is from one snapshot, so its difference from the gap at rest is noisy. A gap is at Γ. It passes over one filled level for every 20 anions, and up to as many empty ones that are spread over fewer than ten atoms. The optical permittivity is from r²SCAN in VASP.", "check_against_measurements": {"summary": "Barriers for holes were compared with 18 photoemission values from three groups, mostly of simple oxides on GaN. A change of insulator within one group's values was 0.63 eV off, against 1.03 eV for predicting no change, but among the metal oxides alone it was hardly better than predicting no change. Barriers for electrons failed the same check (1.6 eV off, no better than no change), and oxynitrides, the interface's own dipole and the other properties are unchecked.", "properties": {"barrier for holes": {"bar": "missed, with an error in a change of 0.63 eV, where 0.5 was allowed and predicting no change gives 1.03", "least_change_taken_as_resolved": "0.65 eV"}}, "failed": {"barrier for electrons": "an error in a change of 1.63 eV, against a bar of 0.50 and 1.60 for predicting no change"}}, "known_limit": "Against 12 measured cases on GaN and SiC, ten of this method's conduction edges were within about 0.8 eV, as often high as low. MgO's was about 3 eV too low, and that of an oxide of Al and Ti 1.5 eV too high. So a change in the barrier for electrons between insulators was no better than predicting none.", "caveats": ["By our own rule, a cell is partly crystallised if its cations' strongest Bragg peak is over half a perfect crystal's. Glassy ones have 0.15 to 0.4 of it, and some lie between.", "The hybrid's gaps of these glasses can miss those of real films by about 2 eV either way. Silica's is 9.9 eV against a measured 8.9 (Afanas'ev and Stesmans, 2000), and MgO's barriers on GaN are 2.3 eV for holes and 0.1 for electrons, against a measured 1.2 and 2.8 (Supardan and colleagues, 2019)."], "quench_ps": 14.4, "partly_crystallised": false, "density_g_cm3": 7.716, "optical_permittivity_zz": 3.847, "gap_ev": {"r2scan": 3.689, "hse06": 4.823, "dielectric_dependent_pbe0": 5.644, "dielectric_dependent_pbe0_with_vibrations": 5.34}, "cations": {"La": {"anions_around": 6.4, "median_bond_angstrom": 2.449}, "Lu": {"anions_around": 5.609, "median_bond_angstrom": 2.191}}, "largest_force_left_ev_angstrom": 0.044, "structure_from_learned_potential": {"lattice_angstrom": [[11.447, 0.0, 0.0], [0.0, 11.447, 0.0], [0.0, 0.0, 11.447]], "sites_fractional": [["Lu", 0.1344, 0.4018, 0.9928], ["La", 0.1258, 0.5501, 0.4079], ["O", 0.5686, 0.5436, 0.3422], ["La", 0.6295, 0.1657, 0.1401], ["O", 0.4853, 0.0596, 0.0359], ["O", 0.2591, 0.0859, 0.2031], ["O", 0.1652, 0.3327, 0.4095], ["La", 0.5315, 0.4418, 0.6719], ["O", 0.695, 0.9676, 0.0143], ["Lu", 0.6841, 0.9421, 0.3714], ["O", 0.0586, 0.7331, 0.2606], ["O", 0.9669, 0.1711, 0.6019], ["La", 0.8059, 0.9711, 0.6899], ["O", 0.9011, 0.0987, 0.8415], ["O", 0.3791, 0.9199, 0.6656], ["O", 0.8624, 0.3655, 0.7866], ["O", 0.7983, 0.2178, 0.0352], ["O", 0.3735, 0.7991, 0.1849], ["O", 0.0549, 0.5051, 0.5984], ["Lu", 0.5713, 0.9902, 0.875], ["La", 0.3356, 0.6837, 0.0013], ["O", 0.6538, 0.7693, 0.162], ["Lu", 0.6117, 0.6865, 0.808], ["O", 0.6654, 0.5508, 0.9503], ["Lu", 0.9578, 0.1219, 0.0229], ["O", 0.7248, 0.1268, 0.3286], ["Lu", 0.6783, 0.6168, 0.4832], ["O", 0.5981, 0.7761, 0.4179], ["O", 0.0839, 0.7371, 0.525], ["Lu", 0.8833, 0.3479, 0.2048], ["La", 0.3898, 0.0312, 0.3638], ["Lu", 0.4718, 0.1039, 0.6471], ["Lu", 0.944, 0.6639, 0.6469], ["Lu", 0.9531, 0.8113, 0.3989], ["O", 0.5558, 0.0034, 0.5096], ["O", 0.9959, 0.1929, 0.2009], ["O", 0.3109, 0.5578, 0.3235], ["Lu", 0.5217, 0.8859, 0.1087], ["O", 0.4035, 0.086, 0.8257], ["O", 0.6314, 0.8629, 0.737], ["O", 0.2946, 0.3998, 0.8951], ["La", 0.6693, 0.5722, 0.153], ["La", 0.1575, 0.9015, 0.1869], ["Lu", 0.0568, 0.1457, 0.7629], ["O", 0.9815, 0.4899, 0.2734], ["O", 0.7791, 0.623, 0.7395], ["O", 0.2342, 0.7419, 0.796], ["La", 0.9229, 0.1081, 0.399], ["O", 0.0874, 0.9617, 0.3912], ["O", 0.9475, 0.833, 0.7244], ["O", 0.5587, 0.6507, 0.6258], ["O", 0.5478, 0.9967, 0.2537], ["O", 0.6549, 0.1066, 0.7547], ["Lu", 0.1655, 0.2346, 0.2582], ["Lu", 0.8534, 0.5295, 0.8863], ["Lu", 0.8153, 0.8552, 0.0993], ["O", 0.3334, 0.4552, 0.6038], ["O", 0.9489, 0.4414, 0.0417], ["O", 0.4719, 0.3045, 0.0816], ["O", 0.3578, 0.8288, 0.4443], ["O", 0.699, 0.3693, 0.2099], ["La", 0.1916, 0.8999, 0.5671], ["Lu", 0.7497, 0.2387, 0.8524], ["Lu", 0.3935, 0.4218, 0.223], ["Lu", 0.0076, 0.6058, 0.1336], ["Lu", 0.4341, 0.6972, 0.3301], ["O", 0.2213, 0.8687, 0.9984], ["O", 0.5888, 0.3333, 0.8379], ["O", 0.7015, 0.4376, 0.5465], ["O", 0.018, 0.6009, 0.8178], ["O", 0.8603, 0.3047, 0.3965], ["O", 0.4663, 0.5531, 0.1066], ["O", 0.8443, 0.9016, 0.2722], ["O", 0.9847, 0.9407, 0.0552], ["Lu", 0.3262, 0.3029, 0.4975], ["La", 0.2238, 0.5455, 0.7418], ["La", 0.0492, 0.7979, 0.8895], ["Lu", 0.3075, 0.9178, 0.8343], ["O", 0.4751, 0.8292, 0.9251], ["O", 0.4211, 0.2743, 0.3372], ["O", 0.4479, 0.5816, 0.8336], ["O", 0.8785, 0.6904, 0.0307], ["O", 0.1575, 0.5898, 0.0303], ["O", 0.1481, 0.9895, 0.7631], ["La", 0.335, 0.1835, 0.9974], ["La", 0.9044, 0.372, 0.5828], ["O", 0.1039, 0.2149, 0.9386], ["La", 0.6432, 0.3095, 0.402], ["O", 0.8346, 0.9464, 0.4961], ["Lu", 0.5096, 0.8297, 0.5778], ["Lu", 0.4937, 0.4411, 0.95], ["O", 0.2329, 0.3514, 0.1403], ["O", 0.5051, 0.2708, 0.5702], ["O", 0.3136, 0.1203, 0.5348], ["O", 0.8552, 0.6668, 0.4752]]}, "structure_after_r2scan": {"lattice_angstrom": [[11.219, 0.225, -0.094], [0.225, 11.441, 0.157], [-0.094, 0.157, 11.776]], "sites_fractional": [["Lu", 0.1254, 0.4241, 0.9752], ["La", 0.1249, 0.5478, 0.4129], ["O", 0.5801, 0.5506, 0.339], ["La", 0.6264, 0.1664, 0.1385], ["O", 0.4781, 0.0641, 0.032], ["O", 0.2546, 0.0805, 0.2109], ["O", 0.1598, 0.3315, 0.399], ["La", 0.5329, 0.4397, 0.663], ["O", 0.6924, 0.9752, 0.0205], ["Lu", 0.6834, 0.9441, 0.3757], ["O", 0.062, 0.7301, 0.2696], ["O", 0.9542, 0.1644, 0.6032], ["La", 0.8072, 0.9688, 0.6866], ["O", 0.9002, 0.0877, 0.8457], ["O", 0.3769, 0.9165, 0.6689], ["O", 0.8737, 0.3459, 0.7869], ["O", 0.7915, 0.2178, 0.0254], ["O", 0.3699, 0.7991, 0.1894], ["O", 0.0575, 0.4962, 0.6022], ["Lu", 0.5718, 0.9875, 0.8782], ["La", 0.3365, 0.6897, 0.998], ["O", 0.6531, 0.7709, 0.1606], ["Lu", 0.6197, 0.6795, 0.8025], ["O", 0.6726, 0.5482, 0.9484], ["Lu", 0.9599, 0.1274, 0.0244], ["O", 0.7212, 0.1298, 0.3313], ["Lu", 0.6852, 0.6177, 0.4795], ["O", 0.5973, 0.7787, 0.4185], ["O", 0.0934, 0.7298, 0.5368], ["Lu", 0.8851, 0.3528, 0.2134], ["La", 0.3828, 0.026, 0.3684], ["Lu", 0.4725, 0.1029, 0.6444], ["Lu", 0.9513, 0.6552, 0.6538], ["Lu", 0.9579, 0.8094, 0.405], ["O", 0.5596, 0.9995, 0.5157], ["O", 0.9935, 0.1921, 0.2013], ["O", 0.3115, 0.5529, 0.3231], ["Lu", 0.5133, 0.8921, 0.1133], ["O", 0.401, 0.0885, 0.8193], ["O", 0.6352, 0.8581, 0.7435], ["O", 0.2959, 0.4097, 0.8898], ["La", 0.67, 0.5746, 0.1498], ["La", 0.1573, 0.8991, 0.1884], ["Lu", 0.045, 0.1543, 0.7661], ["O", 0.9677, 0.4987, 0.2813], ["O", 0.7899, 0.6089, 0.7429], ["O", 0.2284, 0.7447, 0.8039], ["La", 0.9249, 0.1075, 0.4021], ["O", 0.089, 0.9564, 0.3959], ["O", 0.9479, 0.8211, 0.7329], ["O", 0.5694, 0.6486, 0.6225], ["O", 0.5427, 0.9989, 0.2549], ["O", 0.6513, 0.1016, 0.7522], ["Lu", 0.1664, 0.2389, 0.2489], ["Lu", 0.8561, 0.5049, 0.885], ["Lu", 0.8146, 0.8609, 0.1082], ["O", 0.3322, 0.4579, 0.5905], ["O", 0.9464, 0.4464, 0.052], ["O", 0.4709, 0.3075, 0.0731], ["O", 0.3564, 0.8257, 0.4502], ["O", 0.6974, 0.3691, 0.2057], ["La", 0.1872, 0.8993, 0.5746], ["Lu", 0.7485, 0.2278, 0.8478], ["Lu", 0.3825, 0.4235, 0.2068], ["Lu", 0.0073, 0.6095, 0.143], ["Lu", 0.4316, 0.695, 0.3343], ["O", 0.2182, 0.8742, 0.9969], ["O", 0.5912, 0.3373, 0.8303], ["O", 0.7026, 0.4361, 0.544], ["O", 0.0351, 0.5622, 0.8344], ["O", 0.8611, 0.3061, 0.397], ["O", 0.4675, 0.5518, 0.0993], ["O", 0.8425, 0.8982, 0.279], ["O", 0.9844, 0.945, 0.0633], ["Lu", 0.3286, 0.307, 0.485], ["La", 0.2343, 0.552, 0.7348], ["La", 0.0441, 0.7936, 0.9021], ["Lu", 0.3025, 0.9239, 0.8341], ["O", 0.4728, 0.834, 0.931], ["O", 0.4204, 0.2819, 0.3275], ["O", 0.453, 0.5823, 0.8224], ["O", 0.8862, 0.7044, 0.0338], ["O", 0.1583, 0.6023, 0.0412], ["O", 0.1425, 0.9985, 0.7578], ["La", 0.3309, 0.1967, 0.9812], ["La", 0.9035, 0.3692, 0.5802], ["O", 0.1008, 0.2233, 0.9357], ["La", 0.6403, 0.3157, 0.3949], ["O", 0.8399, 0.9435, 0.4983], ["Lu", 0.5101, 0.8281, 0.5783], ["Lu", 0.5015, 0.4444, 0.9444], ["O", 0.2242, 0.3559, 0.1272], ["O", 0.5085, 0.2692, 0.5635], ["O", 0.3146, 0.1254, 0.5281], ["O", 0.8638, 0.6656, 0.4879]]}, "run_times": ["r²SCAN and HSE06 on the channel's crystal in our DFT code (8 atoms): 8 s on 16 vCPUs (Intel Xeon).", "melt, quench and vibrations of the glass with PET-MAD, 6 runs (95 atoms): 1,425 to 1,650 s each on 4 vCPUs (AMD EPYC).", "r²SCAN relaxation of the glass in our DFT code, 6 runs (95 atoms): 229 to 767 s each on 16 vCPUs (AMD EPYC, Intel Xeon).", "levels of the glass in our DFT code, once with HSE06 and twice with dielectric-dependent PBE0, 6 runs (95 atoms): 422 to 898 s each on 16 vCPUs (AMD EPYC).", "melt and quench of the insulator on the channel with PET-MAD, 10 runs (270 atoms): 1,257 to 2,794 s each on 16 vCPUs (AMD EPYC).", "r²SCAN relaxation of the stack in our DFT code, 10 runs (366 atoms): 261 to 1,275 s each on 16 vCPUs (AMD EPYC, Intel Xeon)."]}